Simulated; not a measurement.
{"formula": "HoPO4", "space_group": "I4_1/amd", "property": "the optical frequencies, with the atoms that move in each", "method": {"name": "lattice dynamics at Γ, starting from the crystal as relaxed in rVV10", "program": "VASP 6.6.1", "run_in": "rVV10", "as_run": ["VASP calculated the vibrations at Γ from displacements in rVV10, for the relaxed crystal."], "in_general": "The harmonic frequencies at the zone centre of the primitive cell are calculated in the ground state's own method and magnetic order, for a metal or an insulator. They leave out the longitudinal shift, anharmonicity and the rest of the zone, so they can't show that a crystal is stable. Against 15 or more crystals' measurements, r²SCAN's and HSE06's highest frequency was typically 2 or 3% off, more if soft. Our DFT code gives the force constants, or VASP the forces on displaced atoms, from which our own scripts take them. The scripts impose the crystal's symmetry and the acoustic sum rule, and find the modes.", "caveats": ["Our PAW files hold the 4f electrons of Ho in the core, as those of a trivalent ion, so its 4f moments and levels are left out unless a method treats that shell by name."]}, "notes": ["VASP calculated the vibrations at Γ from displacements in rVV10, for the relaxed crystal."], "values": {"lowest_optical_vibration_at_Γ_in_cm⁻¹": 106, "highest_vibration_at_Γ_without_the_longitudinal_shift_in_cm⁻¹": 995}, "structure": {"origin_choice": 2, "cell": {"a": 6.92, "c": 6.086}, "sites": [["Ho", "4a", 0, 0.75, 0.125], ["P", "4b", 0, 0.25, 0.375], ["O", "16h", 0, 0.0742, 0.2147]], "relaxed_in": "rVV10", "starting_structure": "a measured one from the Crystallography Open Database"}, "notes_on_the_results": {"notes": ["Optical vibrations at Γ in cm⁻¹, each with the element that has the largest share of its kinetic energy: 106 (100% O), 127 (×2, 73% Ho), 137 (94% Ho), 177 (×2, 74% O), 195 (×2, 50% O), 220 (100% O), 257 (55% O), 294 (×2, 72% O), 299 (66% O), 306 (100% O), 325 (×2, 95% O), 392 (100% O), 461 (100% O), 487 (×2, 71% O), 531 (100% O), 543 (×2, 78% O), 604 (65% O), 626 (69% O), 927 (×2, 59% O), 929 (100% O), 942 (100% O), 956 (×2, 59% O), 993 (56% O), 995 (61% O). In a polar crystal these are the transverse frequencies.", "Each element's frequency in cm⁻¹, if one of its atoms moved in every primitive cell, all in step, with the other atoms held, as a root mean square over sites and directions: Ho 151, P 691 and O 564. The root mean square of all the frequencies at Γ, with the three acoustic ones as zero, is 543 cm⁻¹."]}, "run_times": {"this_calculation": ["VASP, rVV10 forces in one displaced cell for Γ phonons, 8 runs (12 atoms, 4×4×4 k-mesh): 63 s to 4.5 min each on 16 vCPUs, summing to 14 min."]}}